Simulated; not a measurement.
{"formula": "KNaO", "space_group": "P4/nmm", "property": "elastic stiffness", "method": {"name": "r²SCAN, from the stresses under strains of about 1% with the atoms relaxed, at 0 K", "program": "dft", "known_error": "In our tests of r²SCAN on semiconductors and insulators without moments, the bulk modulus was typically 6% from the measured one (167 crystals), and the shear modulus 4%, mostly too high (57)."}, "notes": ["The constants are the independent ones, in Voigt's notation, with x along a and y in the plane of a and b.", "The first three moduli are a polycrystal's, as Hill's means of Reuss's and Voigt's bounds, and they give the sound speeds and the Debye temperature. The hydrostatic bulk modulus is a single crystal's, in the limit of zero pressure. The minimum conductivity is Cahill's estimate of what vibrations alone would carry in the same solid fully disordered, at high temperature, and isn't the crystal's.", "An elastically stable crystal can still have unstable vibrations.", "The remaining notes are on the crystal's structure and ground state.", "The gap in r²SCAN is typically 20 to 30% too narrow, by our tests."], "structure": {"origin_choice": 2, "cell": {"a": 3.966, "c": 6.175}, "sites": [["K", "2c", 0.25, 0.25, 0.365], ["Na", "2a", 0.75, 0.25, 0], ["O", "2c", 0.25, 0.25, 0.7937]], "relaxed_in": "r²SCAN", "starting_structure": "a calculated one from the Materials Project"}, "values": {"bulk_modulus_GPa": 42.6, "shear_modulus_GPa": 19.1, "young_modulus_GPa": 49.9, "poisson_ratio": 0.3, "elastically_stable": true, "elastic_constants_GPa": {"C11": 79.6, "C12": 10.7, "C13": 33.2, "C33": 72.5, "C44": 13.6, "C66": 22.8}, "density_g_per_cm3": 2.67, "hydrostatic_bulk_modulus_GPa": 42.3, "bulk_modulus_bounds_GPa": [42.3, 42.9], "shear_modulus_bounds_GPa": [18.0, 20.3], "universal_anisotropy_index": 0.66, "bulk_over_shear_modulus": 2.23, "young_moduli_along_x_y_z_GPa": [64.1, 64.1, 48.1], "linear_compressibilities_along_x_y_z_per_TPa": [9.05, 9.05, 5.5], "longitudinal_sound_speed_km_per_s": 5.05, "transverse_sound_speed_km_per_s": 2.68, "mean_sound_speed_km_per_s": 2.99, "debye_temperature_K": 352, "minimum_lattice_thermal_conductivity_W_per_m_K": 0.9}, "ground_state": {"method": "r²SCAN", "program": "dft", "energy_above_hull_meV_per_atom": 2, "magnetic_order": "none"}, "run_times": {"this_property": ["r²SCAN relaxation in a fixed cell for the elastic constants, 5 runs (6 atoms, 192 k-points): from 5 s (3 steps) to 14 s (4 steps) on 4 vCPUs (Intel Xeon), summing to 44 s."]}}